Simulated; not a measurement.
{"formula": "CuNiSnO4", "space_group": "Imma", "property": "magnetic ordering temperature, exchange couplings and magnons", "method": {"name": "r²SCAN+U (U = 3 eV on Cu and 2.4 eV on Ni) fit to collinear orders' energies, with a classical Monte Carlo", "program": "The DFT code and UppASD 6.0.2", "known_error": "On oxides and fluorides with a U it was mostly too low, and came within a quarter of the measured ordering temperature for 7 of 9 in our first test but only 1 of 11 in a second, where it gave 0.1 to 2 times the measured one, and it was far too high for a ferromagnetic iodide."}, "notes": ["The couplings are from the energies of collinear orders, with the relaxed crystal held. 23 runs were made, in cells of up to 28 atoms. The k-meshes have 64 to 125 points.", "The magnons are from linear spin-wave theory without anisotropy.", "Without a U, this fit gave KCuF₃ five times its measured temperature, so with spins on Cu its temperatures may be far too high.", "The Curie–Weiss temperature is much rougher than an ordering temperature, and can have the wrong sign where couplings compete.", "A coupling's neighbours are the number of such pairs that an atom of its first site has, on average.", "With a U the couplings and magnons may still be too strong. Classical spins order too low, which can hide that in the temperature.", "The values leave out spin–orbit coupling.", "The remaining notes are on the crystal's structure and ground state.", "In our tests on ten oxides and oxychlorides of divalent Cu, the gap in r²SCAN with a U missed measured ones by 0.4 eV on average, and was from 1.0 too narrow to 0.4 too wide.", "r²SCAN+U can choose the wrong magnetic order, or give one to a crystal that really has none.", "Where Cu is beyond divalent, the gap and the moments can be false: r²SCAN with a U gave both to LaCuO₃, whose films are paramagnetic metals (Wang et al., arXiv:2504.07369, 2025)."], "structure": {"cell": {"a": 6.118, "b": 6.34, "c": 8.102}, "sites": [["Cu", "4e", 0, 0.25, 0.6439], ["Ni", "4c", 0.25, 0.25, 0.25], ["Sn", "4a", 0, 0, 0], ["O", "8h", 0, 0.0294, 0.2508], ["O", "8i", 0.2237, 0.25, -0.0066]], "relaxed_in": "r²SCAN+U (U = 3 eV on Cu and 2.4 eV on Ni)", "starting_structure": "a calculated one from the Alexandria database"}, "values": {"neel_temperature_K": 51, "mean_field_temperature_K": 92, "curie_weiss_temperature_K": -62, "model_keeps_the_order": true, "magnon_bandwidth_meV": 50, "fastest_magnon_speed_km_per_s": 9.2, "slowest_magnon_speed_km_per_s": 4.2, "mean_spins_with_what_they_induce_μB": {"Cu": 1.0, "Ni": 2.0}, "chief_couplings": [{"pair": "Ni–Ni", "distance_Å": 3.06, "neighbours": 2, "spins": "parallel", "J_meV": 0.9}, {"pair": "Ni–Ni", "distance_Å": 5.14, "neighbours": 4, "spins": "opposed", "J_meV": 0.1}, {"pair": "Ni–Ni", "distance_Å": 5.98, "neighbours": 4, "spins": "opposed", "J_meV": -0.9}, {"pair": "Ni–Ni", "distance_Å": 5.98, "neighbours": 4, "spins": "opposed", "J_meV": 0.26}, {"pair": "Ni–Ni", "distance_Å": 6.12, "neighbours": 2, "spins": "parallel", "J_meV": -0.8}, {"pair": "Ni–Ni", "distance_Å": 6.34, "neighbours": 2, "spins": "parallel", "J_meV": -0.6}, {"pair": "Cu–Ni", "distance_Å": 3.54, "neighbours": 2, "spins": "opposed", "J_meV": -9.1}, {"pair": "Cu–Ni", "distance_Å": 3.62, "neighbours": 4, "spins": "parallel", "J_meV": 0.7}, {"pair": "Cu–Ni", "distance_Å": 5.14, "neighbours": 2, "spins": "opposed", "J_meV": -0.6}, {"pair": "Cu–Ni", "distance_Å": 5.59, "neighbours": 2, "spins": "opposed", "J_meV": 0.31}, {"pair": "Cu–Cu", "distance_Å": 3.94, "neighbours": 2, "spins": "opposed", "J_meV": -0.24}, {"pair": "Cu–Cu", "distance_Å": 5.98, "neighbours": 8, "spins": "opposed", "J_meV": -0.35}]}, "ground_state": {"method": "r²SCAN+U", "program": "dft", "energy_above_hull_meV_per_atom": 87, "magnetic_order": "antiferromagnetic"}, "notes_on_the_results": {"notes": ["They are fitted to E = −Σ J e·e over pairs of unit vectors, so a positive J favours parallel spins. There are 16 couplings, out to 6.3 Å, which take in those of longer bonds. Of the couplings, 4 are too small to tell from none, and taken as none. The fit misses the energies by 0.14 meV per spin, where those energies span 22 meV per spin.", "All of one atom's couplings add up to: Cu +24.8, Ni +22.5 meV. In such a sum each counts as positive where it favours this order. In the model, parallel spins lie 21 meV per spin above this order, with the structure held.", "In the model this order is stable against every small turn, so no spiral, canting or other order lies lower.", "With the same couplings, quantum spins that all had one S would have mean-field and Curie–Weiss temperatures (S + 1)/S times as large as these classical ones. But the model's moments differ in size, and if the real spins do too, no such factor holds."]}, "run_times": {"this_property": ["r²SCAN+U single point, 19 runs (28 atoms, spin-polarised): from 10 s to 41 s (both of those: 64 k-points) on 16 vCPUs (AMD EPYC), summing to 6.7 min.", "r²SCAN+U single point, 4 runs (14 atoms, 5×5×5 k-mesh, spin-polarised): 29 to 63 s each on 4 vCPUs (Intel Xeon), summing to 2.8 min.", "UppASD, classical Heisenberg Monte Carlo temperature scan with the model's ground state and spin waves (8 spins and 96 couplings per cell, supercells of some thousands of spins): 31 s on 16 vCPUs (AMD EPYC).", "Together these used 2.1 vCPU-hours."]}}